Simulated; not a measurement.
{"formula": "Ba3PbO4", "space_group": "C2/m", "property": "Bader charges", "method": {"name": "r²SCAN, with Bader's analysis of the density", "program": "our DFT code", "known_error": "In our tests on over 100 crystals, our DFT code's and VASP's mean charges of an element differed by 0.01 e in the median, and by about 0.3 e at most, in perchlorates, where our DFT code's match a calculation with all the electrons."}, "notes": ["Sites are numbered by element in the order of the structure's list, and are given only where an element's atoms differ by 0.05 e or more.", "A Bader charge is not an oxidation state: in a salt it's usually smaller, and in an alloy it also counts how the atoms share the space.", "Our own script averages the atoms' charges, and gives any maximum of the density on a bond between two like atoms of a non-metal or metalloid to those atoms.", "The values leave out spin–orbit coupling.", "The remaining notes are on the crystal's structure and ground state.", "The gap in r²SCAN is typically 20 to 30% too narrow, by our tests."], "values": {"mean_charges_e": {"Ba": 1.51, "Pb": 1.07, "O": -1.4}, "charges_of_unlike_sites_e": {"O1": -1.42, "O2": -1.45, "O3": -1.36}, "mean_basin_volumes_Å3": {"Ba": 24.8, "Pb": 25.6, "O": 16.7}}, "structure": {"cell": {"a": 7.734, "b": 7.871, "c": 10.942, "beta": 90.01}, "sites": [["Ba", "4g", 0, 0.248, 0], ["Ba", "4h", 0, 0.2489, 0.5], ["Ba", "4i", 0.2481, 0, 0.7475], ["Pb", "4i", 0.242, 0, 0.2626], ["O", "4i", 0.2476, 0, 0.4878], ["O", "4i", 0.2469, 0, 0.9755], ["O", "8j", 0.047, 0.2042, 0.2565]], "relaxed_in": "r²SCAN", "starting_structure": "a calculated one from the Alexandria database"}, "ground_state": {"method": "r²SCAN", "program": "our DFT code", "energy_above_hull_meV_per_atom": 16, "magnetic_order": "none"}, "notes_on_the_results": {"notes": ["The remaining notes are on the crystal's structure and ground state.", "Another structure of this formula, one from our own calculations in space group R3m, lies 14 meV per atom below the crystal."]}, "run_times": {"this_property": ["Our DFT code, r²SCAN single point with Bader charges (16 atoms, 128 k-points): 7 s on 16 vCPUs (AMD EPYC)."]}}